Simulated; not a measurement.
{"formula": "LaYMgGa", "space_group": "F-43m", "property": "Bader charges", "method": {"name": "r²SCAN, with Bader's analysis of the density", "program": "our DFT code", "known_error": "In our tests on over 100 crystals, our DFT code's and VASP's mean charges of an element differed by 0.01 e in the median, and by about 0.3 e at most, in perchlorates, where our DFT code's match a calculation with all the electrons."}, "notes": ["A Bader charge is not an oxidation state: in a salt it's usually smaller, and in an alloy it also counts how the atoms share the space.", "Our own script averages the atoms' charges, and gives any maximum of the density on a bond between two like atoms of a non-metal or metalloid to those atoms.", "Electrons between the atoms, as in an electride, count as an atom's unless the density has a maximum there."], "structure": {"cell": {"a": 7.52}, "sites": [["La", "4a", 0, 0, 0], ["Y", "4b", 0.5, 0.5, 0.5], ["Mg", "4c", 0.25, 0.25, 0.25], ["Ga", "4d", 0.75, 0.75, 0.75]], "relaxed_in": "r²SCAN", "starting_structure": "a calculated one from the Alexandria database"}, "values": {"mean_charges_e": {"La": 0.89, "Y": 1.27, "Mg": -0.21, "Ga": -1.95}, "mean_basin_volumes_Å3": {"La": 27.3, "Y": 20.6, "Mg": 22.7, "Ga": 35.7}}, "ground_state": {"method": "r²SCAN", "program": "our DFT code", "energy_above_hull_meV_per_atom": 78, "magnetic_order": "none"}, "run_times": {"this_property": ["Our DFT code, r²SCAN single point with Bader charges (4 atoms, 2,000 k-points): 8 s on 4 vCPUs (AMD EPYC)."]}}